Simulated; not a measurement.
{"formula": "Lu2Mn2O7", "space_group": "Fd-3m", "property": "band gap and magnetic moments under pressure", "method": {"name": "r²SCAN+U (U = 1.7 eV on Mn), from cells of slightly less and more volume with the shape and atoms relaxed, at 0 K", "program": "dft", "known_error": "In our tests of r²SCAN on nine mostly stiff crystals without moments, the gap's dE/d ln V was on average 1.0 eV from the measured one and its dE/dP 7 meV per GPa, though a soft crystal's error per GPa can be many times that, and those tests say nothing of a magnet's slopes."}, "notes": ["The remaining notes are on the crystal's structure and ground state.", "In our tests on oxides, the gap in r²SCAN with a U missed measured ones by 0.5 eV on average, and was about as often too wide as too narrow.", "r²SCAN+U can choose the wrong magnetic order, or give one to a crystal that really has none."], "structure": {"origin_choice": 2, "cell": {"a": 9.811}, "sites": [["Lu", "16c", 0, 0, 0], ["Mn", "16d", 0.5, 0.5, 0.5], ["O", "8a", 0.125, 0.125, 0.125], ["O", "48f", 0.4195, 0.125, 0.125]], "relaxed_in": "r²SCAN+U (U = 1.7 eV on Mn)", "starting_structure": "a calculated one from the Materials Project"}, "values": {"gap_slope_with_pressure_meV_per_GPa": 22.4, "gap_slope_with_log_volume_eV": -4.82, "least_direct_gap_slope_with_log_volume_eV": -5.33, "log_moment_slope_with_log_volume": 0.6, "hydrostatic_bulk_modulus_GPa": 216}, "ground_state": {"method": "r²SCAN+U", "program": "dft", "energy_above_hull_meV_per_atom": 0, "band_gap_eV": 1.67, "magnetic_order": "ferromagnetic"}, "notes_on_the_results": {"notes": ["With 2% less and more volume (steps of 0.02 in ln V), and the shape and atoms relaxed, in the same magnetic order, the pressure changes by +4.51 and −4.12 GPa, which is a bulk modulus of 216 GPa.", "The r²SCAN+U gap changes by +97 meV when squeezed and by −96 meV when stretched, so dE/d ln V is −4.82 eV and dE/dP is 22.4 meV per GPa.", "The least direct gap changes by +106 meV when squeezed and by −107 meV when stretched, so its dE/d ln V is −5.33 eV and its dE/dP is 24.7 meV per GPa.", "The integral of the spin density's size, which is 0.62 μB per atom, changes by −1.14% when squeezed and by +1.25% when stretched, so d ln m/d ln V is 0.60. The net moment doesn't change."]}, "run_times": {"this_property": ["r²SCAN+U relaxation in a fixed cell, 3 runs (22 atoms, 6×6×6 k-mesh, spin-polarised): from 11 s (3 steps) to 15 s (2 steps) on 16 vCPUs (AMD EPYC), summing to 39 s.", "r²SCAN+U single point with band energies, 3 runs (22 atoms, 6×6×6 k-mesh, bands at 22 k-points, spin-polarised): 10 to 13 s each on 16 vCPUs (AMD EPYC), summing to 34 s.", "Together these used 19 vCPU-minutes."]}}